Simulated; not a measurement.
{"formula": "Ni3Cu2Ge", "space_group": "Cmmm", "property": "plasma frequency and Fermi velocity", "method": {"name": "r²SCAN", "program": "The DFT code and BoltzTraP2 26.3.1", "known_error": "In our tests on 28 metals, its plasma frequencies missed the measured ones by 13% in the median and were mostly too high, most of all in the magnets Fe and FeSn, at 1.7 and 2.6 times the measured."}, "notes": ["BoltzTraP2 interpolated the bands from 1210 irreducible k-points. The sums over the Fermi surface are at 300 K, without spin–orbit coupling. The plasma frequency is Drude's, unscreened. All electrons are taken to have one mean free path λ, which isn't calculated. Correlations that make electrons heavier are left out."], "values": {"plasma_frequency_eV": 4.94, "rms_fermi_velocity_1e5_m_per_s": 5.54, "resistivity_times_mean_free_path_1e-16_ohm_m2": 11.7, "lowest_plasma_frequency_eV": 3.71, "highest_plasma_frequency_eV": 6.36, "resistivity_times_mean_free_path_along_best_axis_1e-16_ohm_m2": 7.28, "resistivity_times_mean_free_path_along_worst_axis_1e-16_ohm_m2": 18.1}, "structure": {"cell": {"a": 3.696, "b": 10.877, "c": 3.345}, "sites": [["Ni", "2a", 0, 0, 0], ["Ni", "4i", 0, 0.3371, 0], ["Cu", "4j", 0, 0.1712, 0.5], ["Ge", "2c", 0.5, 0, 0.5]], "relaxed_in": "r²SCAN", "starting_structure": "a calculated one from the Alexandria database"}, "ground_state": {"method": "r²SCAN", "program": "dft", "energy_above_hull_meV_per_atom": 58, "magnetic_order": "none"}, "notes_on_the_results": {"notes": ["The plasma frequency is 6.36 eV along c, 4.35 along b and 3.71 along a, with a root mean square of 4.94. On their own k-mesh, these sums have 0.34 states per eV and atom at the Fermi level.", "The resistivity times λ is 7.28 × 10⁻¹⁶ Ω m² along c, 15.9 along b and 18.1 along a, with a harmonic mean of 11.7."]}, "run_times": {"this_property": ["r²SCAN single point with band energies, 3 runs (6 atoms, 648 k-points): from 8 s (bands at 190 k-points) to 21 s (bands at 320 k-points) on 4 vCPUs (AMD EPYC), summing to 48 s.", "r²SCAN single point with band energies, 2 runs (6 atoms, 648 k-points): 9 s (bands at 484 k-points) and 9 s (bands at 1,210 k-points) on 16 vCPUs (AMD EPYC).", "BoltzTraP2, band interpolation and Boltzmann transport, 3 runs (6 atoms, 5 bands): from 7 s (484 irreducible k-points) to 11 s (1,210 irreducible k-points) on 4 vCPUs (Intel Xeon), summing to 26 s.", "Together these used 9.7 vCPU-minutes."]}}